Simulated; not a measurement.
{"formula": "RbRuBrCl6", "space_group": "P1", "property": "Mössbauer parameters", "of": {"nucleus": "99Ru"}, "method": {"name": "r²SCAN+rVV10", "program": "dft", "known_error": "In our tests its isomer shifts missed 11 measured ones by 0.06 mm/s on average, of a range of 1.9."}, "notes": ["The parameters are for atoms at rest. Velocities are for the γ ray of 89.4 keV. The coupling is eQVzz, for the excited level's tabulated quadrupole moment Q of +231 mb (Stone, IAEA, INDC(NDS)-0833, 2021).", "The hyperfine field rests on the calculated magnetic order, leaves out its orbital and dipolar parts, which can be as large, and isn't given as a value. In our tests on two oxides, with parallel spins, it was 0.9 and 2.9 times the measured one.", "The isomer shift is against Ru metal, from the density at the nucleus by a straight line that is fitted to the measured shifts of 11 sites. Four of those are complex ions, which we calculated in salts of our own choice. We haven't compared this nucleus's calculated couplings with measured ones.", "The gradients are those of the magnetic state, whose order, uneven filling of the orbitals or slight distortion can give a site a gradient or an asymmetry that the structure's symmetry forbids.", "The gradient at Ru depends on how its open d shell is filled, which spin–orbit coupling, left out here, can change. In our tests on four salts of Fe with nearly degenerate d orbitals, the splittings were mostly 1.6 to 3 times too large.", "The remaining notes are on the crystal's structure and ground state.", "Without a U, the gap in r²SCAN+rVV10 of a compound with moments on an open d shell can be several times too narrow.", "r²SCAN+rVV10 can choose the wrong magnetic order, or give one to a crystal that really has none."], "caution": "The crystal's structure or ground state is in some doubt; see the notes after the results.", "values": {"sites": {"Ru": {"isomer_shift_mm_per_s": -0.35, "quadrupole_coupling_mm_per_s": 1.03, "Vzz_1e21_V_per_m2": 13.4, "asymmetry": 0.11, "Vzz_axis": "at 18° to its shortest bond (to Cl)", "contact_hyperfine_field_T": null}}}, "structure": {"cell": {"a": 6.88, "b": 6.951, "c": 6.731, "alpha": 68.05, "beta": 59.77, "gamma": 74.29}, "sites": [["Rb", "1a", 0, 0, 0], ["Ru", "1a", 0.3029, 0.3166, 0.1737], ["Br", "1a", 0.5485, 0.8231, 0.6122], ["Cl", "1a", 0.0086, 0.1231, 0.4734], ["Cl", "1a", 0.1104, 0.4587, 0.946], ["Cl", "1a", 0.1688, 0.5872, 0.338], ["Cl", "1a", 0.4799, 0.0363, 0.0226], ["Cl", "1a", 0.5107, 0.1947, 0.4059], ["Cl", "1a", 0.627, 0.4875, 0.8544]], "relaxed_in": "r²SCAN+rVV10", "starting_structure": "a calculated one from the Alexandria database"}, "ground_state": {"method": "r²SCAN+rVV10", "program": "dft", "energy_above_hull_meV_per_atom": 55, "magnetic_order": "antiferromagnetic"}, "notes_on_the_results": {"notes": ["At Ru the calculation gives a contact hyperfine field of size 31.9 T.", "By Löwdin's projections, Ru's d orbitals hold 6.57 electrons, and dxy + dx²−y² − (dxz + dyz)/2 − dz² is +0.51, with z along the axis of Vzz. These counts move charge from anions to cations, so they compare only between sites with like neighbours, and to about 0.03 electron. A positive imbalance makes Vzz more positive, but uneven p orbitals, which aren't counted, often outweigh it.", "The remaining notes are on the crystal's structure and ground state.", "The crystal's relaxation moved far from the starting structure.", "The ground state leaves out spin–orbit coupling, which is strong on Ru, and can change or remove the moments, and with them the order and any gap."]}, "run_times": {"this_property": ["r²SCAN+rVV10 single point with electric field gradients (18 atoms, 90 k-points, spin-polarised): 1.7 min on 16 vCPUs (Intel Xeon).", "r²SCAN+rVV10 single point (18 atoms, 90 k-points, spin-polarised): 1.9 min on 16 vCPUs (Intel Xeon).", "Together these used 59 vCPU-minutes."]}}